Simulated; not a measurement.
{"formula": "La5Ga4Al", "space_group": "P4/mmm", "property": "Bader charges", "method": {"name": "r²SCAN, with Bader's analysis of the density", "program": "our DFT code", "known_error": "In our tests on over 100 crystals, our DFT code's and VASP's mean charges of an element differed by 0.01 e in the median, and by about 0.3 e at most, in perchlorates, where our DFT code's match a calculation with all the electrons."}, "notes": ["Sites are numbered by element in the order of the structure's list, and are given only where an element's atoms differ by 0.05 e or more.", "A Bader charge is not an oxidation state: in a salt it's usually smaller, and in an alloy it also counts how the atoms share the space.", "Our own script averages the atoms' charges, and gives any maximum of the density on a bond between two like atoms of a non-metal or metalloid to those atoms.", "Electrons between the atoms, as in an electride, count as an atom's unless the density has a maximum there."], "structure": {"cell": {"a": 3.776, "c": 18.931}, "sites": [["La", "1a", 0, 0, 0], ["La", "2g", 0, 0, 0.1989], ["La", "2g", 0, 0, 0.3976], ["Ga", "2h", 0.5, 0.5, 0.0994], ["Ga", "2h", 0.5, 0.5, 0.2985], ["Al", "1d", 0.5, 0.5, 0.5]], "relaxed_in": "r²SCAN", "starting_structure": "a calculated one from the Alexandria database"}, "values": {"mean_charges_e": {"La": 1.18, "Ga": -1.2, "Al": -1.1}, "charges_of_unlike_sites_e": {"La1": 1.21, "La2": 1.2, "La3": 1.15}, "mean_basin_volumes_Å3": {"La": 24.9, "Ga": 28.9, "Al": 29.9}}, "ground_state": {"method": "r²SCAN", "program": "our DFT code", "energy_above_hull_meV_per_atom": 72, "magnetic_order": "none"}, "run_times": {"this_property": ["Our DFT code, r²SCAN single point with Bader charges (10 atoms, 324 k-points): 19 s on 4 vCPUs (AMD EPYC)."]}}